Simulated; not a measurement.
{"formula": "FeP3O11", "space_group": "C2/c", "property": "relaxed structure and formation energy", "method": {"name": "r²SCAN+U (U = 2.5 eV on Fe)", "program": "dft", "known_error": "On oxides and halides with a U in our tests, it missed measured formation enthalpies by 0.03 eV per atom and volumes by 1% on average. Its competing phases and elements may have used any of our builds. Put on one zero, their energies agreed within 0.13 meV per atom in nine of ten, but about one magnetic run in fifty ended in another state."}, "notes": ["A learned potential took the relaxation's first steps, and DFT finished it. No distortion of lower symmetry was looked for, except any that an order of spins or orbitals brings, so the crystal may be unstable against one.", "The hull is built from a list of measured and predicted phases of these elements, in the same method. Most of those were relaxed by a learned potential and then loosely by DFT, which in a few left the potential's cell as it was.", "The energies of the metals with a U, and of O₂, F₂ and Cl₂, each have a shift that is fitted to measured formation enthalpies.", "A label such as P1 counts that element's sites, in the structure's order.", "The formation energy is relative to Fe's fitted energy, black P (measured enthalpies usually start from red P or else from white P, which lies higher) and O₂'s fitted energy.", "Our list of phases has no other structure of this formula, so none was compared.", "In our tests on oxides, the gap in r²SCAN with a U missed measured ones by 0.5 eV on average, and was about as often too wide as too narrow.", "r²SCAN+U can choose the wrong magnetic order, or give one to a crystal that really has none."], "structure": {"cell": {"a": 12.138, "b": 7.691, "c": 9.077, "beta": 108.86}, "sites": [["Fe", "4c", 0.25, 0.25, 0], ["P", "4e", 0, 0.6806, 0.25], ["P", "8f", 0.1651, 0.4097, 0.2941], ["O", "4e", 0, 0.1815, 0.25], ["O", "8f", 0.0775, 0.4506, 0.686], ["O", "8f", 0.0781, 0.2224, 0.8858], ["O", "8f", 0.083, 0.29, 0.3632], ["O", "8f", 0.2179, 0.3085, 0.1955], ["O", "8f", 0.241, 0.5023, 0.9379]], "relaxed_in": "r²SCAN+U (U = 2.5 eV on Fe)", "before_relaxation": {"source": "a calculated one from the Alexandria database", "space_group": "C2/c", "cell": {"a": 12.386, "b": 7.939, "c": 9.408, "beta": 109.68}, "sites": [["Fe", "4c", 0.25, 0.25, 0], ["P", "4e", 0, 0.6899, 0.25], ["P", "8f", 0.1639, 0.4267, 0.281], ["O", "4e", 0, 0.2017, 0.25], ["O", "8f", 0.0722, 0.4373, 0.6807], ["O", "8f", 0.0816, 0.2148, 0.8797], ["O", "8f", 0.089, 0.3075, 0.3562], ["O", "8f", 0.2101, 0.3319, 0.1778], ["O", "8f", 0.2445, 0.4882, 0.9192]]}}, "values": {"formation_energy_eV_per_atom": -1.866, "energy_above_hull_meV_per_atom": 129, "band_gap_eV": 2.67, "gap_is_direct": true, "least_direct_gap_eV": 2.67, "density_g_per_cm3": 2.69, "volume_Å3_per_atom": 13.37, "magnetic_order": "antiferromagnetic", "kind_of_order_is_decided_in_this_method": true, "net_moment_μB_per_formula_unit": 0.0, "dimensions_of_bonding": 3, "is_polar": false, "nearest_neighbours_Å": {"O–O": 1.45, "P–O": 1.48, "Fe–O": 1.99}, "neighbours": {"Fe": "6 O (2 at 1.99, 2 at 2.01 and 2 at 2.02 Å) [FeO₆ octahedron]", "P1 and P2": "4 O at 1.48 to 1.63 Å", "O1": "2 O at 1.45 Å (110° apart)", "O2": "2 P at 1.60 and 1.61 Å (123° apart)", "O3, O5 and O6": "1 P at 1.48 to 1.49 Å and 1 Fe at 1.99 to 2.02 Å (P–O–Fe 130 to 155°)", "O4": "1 O at 1.45 Å and 1 P at 1.63 Å (O–O–P 115°)"}, "lowest_mixture_of_other_formulas": [{"formula": "FeP3O9", "space_group": "Cc", "share_of_atoms": 0.867, "formation_energy_eV_per_atom": -2.302, "structure_is_from": "the Materials Project"}, {"formula": "O2", "share_of_atoms": 0.133}], "energy_above_that_mixture_meV_per_atom": 129}, "notes_on_the_results": {"notes": ["Through its 6 O, Fe shares corners with 6 P. Through its 4 O, P1 shares corners with 2 Fe and 2 P (P–O–P 123°). Through its 4 O, P2 shares corners with 2 Fe and 1 P (P–O–P 123°).", "Occupations of the d shells' natural orbitals, out of 1 for each spin, with U = 2.5 eV on Fe: Fe, majority 1.00, 0.99 × 4 and minority 0.22, 0.21, 0.08 × 2, 0.07.", "The band gap is direct, at the zone-boundary point k = (0.5, 0.5, −0.5). The conduction bands are as low at the zone-boundary point k = (1, 0, −0.5), to within 0.01 eV. Here k is in the reciprocal axes of the conventional cell."]}, "run_times": {"relaxation_and_ground_state": ["The learned potential PET-OMat, first guess at the structure, which DFT may not use (30 atoms): 11 s on 4 vCPUs (AMD EPYC).", "r²SCAN+U single point, 12 runs (spin-polarised): from 5 s (30 atoms, 24 k-points, light settings) to 31 s (30 atoms, 108 k-points) on 16 vCPUs (AMD EPYC), summing to 2.9 min.", "r²SCAN+U single point (30 atoms, 24 k-points, light settings): 11 s on 4 vCPUs (AMD EPYC).", "r²SCAN+U relaxation (30 atoms, 24 k-points, spin-polarised, 9 steps): 28 s on 16 vCPUs (AMD EPYC).", "r²SCAN+U single point with band energies, 2 runs (30 atoms, 108 k-points, spin-polarised): 45 s (bands at 70 k-points) and 64 s (bands at 107 k-points) on 16 vCPUs (AMD EPYC).", "Together these used 85 vCPU-minutes."]}}